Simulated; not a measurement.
{"formula": "Mg3Zr2In3", "space_group": "Pmmm", "property": "optical response and colour of a metal", "method": {"name": "r²SCAN", "program": "dft", "known_error": "In our tests on 21 metals, its reflectance near 633 nm missed the measured one by 4 percentage points in the median, but by 19 to 28 in copper, TiN and AuAl₂, and in an earlier test by 38 in VN."}, "notes": ["The spectrum is that of independent particles, without local fields or spin–orbit coupling. The free electrons' damping isn't calculated, but taken as 0.1 eV. The transitions between bands are smeared by 0.1 eV, and their lifetimes, which would smooth peaks and dips, are left out.", "A reflectance is a flat surface's at normal incidence, and the colour is that of its mirror reflection in daylight. They and ε are means over polarisations. The film is free-standing and has that mean ε, and the sunlight is AM1.5G. The sphere is far smaller than the wavelength, and a value for a range is a mean over photon energy. The dip is the lowest clear local minimum from 390 to 750 nm, and its place is only rough.", "The lowest plasmon is taken as the first energy at which ε₁ rises through zero with an ε₂ under 2, or under 5 if that zero is sharp. The strongest peak of energy loss can lie far higher. Over 8 eV ε₁ often grazes zero, so the plasmon can be many eV wide, and another zero could have counted. Its energy hasn't been tested against measurement."], "values": {"unscreened_plasma_energy_of_free_electrons_eV": 4.26, "least_unscreened_plasma_energy_over_polarisations_eV": 4.1, "polarisation_of_plasmon_and_onset": "none, as they are those of the mean ε", "lowest_plasmon_eV": 13.16, "interband_onset_eV": null, "reflectance_percent": {"450 nm": 48, "550 nm": 52, "633 nm": 54, "650 nm": 53}, "permittivity_at_633_nm": {"ε1": 3.9, "ε2": 22}, "dip_in_reflectance": {"wavelength_nm": 400, "reflectance_percent": 43}, "interband_ε2": {"0.5 eV": 12, "0.75 eV": 15, "1 eV": 18, "1.25 eV": 20, "1.5 eV": 22, "2 eV": 22, "3 eV": 12, "5 eV": 12}, "colour_CIELAB": {"L*": 78, "a*": 0, "b*": 5, "C*": 5}, "sunlight_absorbed_by_an_opaque_piece_percent": 48, "daylight_through_a_10_nm_film_percent": 23, "width_of_hyperbolic_range_eV": 0.0, "absorption_of_a_small_sphere_in_water_um2_per_um3": {"400 to 700 nm": 15, "700 to 1350 nm": 5.1}, "mean_interband_ε2_from_800_to_2500_nm": 18}, "structure": {"cell": {"a": 4.416, "b": 4.465, "c": 8.687}, "sites": [["Mg", "1a", 0, 0, 0], ["Mg", "2s", 0.5, 0, 0.2465], ["Zr", "2r", 0, 0.5, 0.2544], ["In", "1c", 0, 0, 0.5], ["In", "1f", 0.5, 0.5, 0], ["In", "1h", 0.5, 0.5, 0.5]], "relaxed_in": "r²SCAN", "starting_structure": "a calculated one from the Alexandria database"}, "ground_state": {"method": "r²SCAN", "program": "dft", "energy_above_hull_meV_per_atom": 9, "magnetic_order": "none"}, "notes_on_the_results": {"notes": ["The free electrons' plasma energy is 4.26 eV (4.3 along a, 4.4 along b and 4.1 along c). The mean ε₁ first rises through zero at 0.83 eV, but with an ε₂ of 20 that is too damped to count as a plasmon. The lowest zero that is sharp, or has little loss, is the plasmon at 13.16 eV.", "Up to 8 eV, the mean ε₂ of the transitions between bands has local peaks of 23 at 1.6 eV and 15 at 4.2 eV. It is already over 1 at 0.3 eV, the lowest energy that is looked at, so no onset is given. A clear window, in which it stays under 1 just above the plasmon, is looked for only where the plasmon lies under 5 eV.", "At 633 nm, by axis, ε is 0.57 + 25i along a, 13 + 21i along b and −2.2 + 20i along c. Depending on the polarisation, it reflects 57% along a, 49% along b and 56% along c, a contrast of 7 points by the unrounded values.", "The absorption of a small sphere of it in water has no strong, clear peak between 0.5 and 5 eV, but rises to 43 μm² per μm³ by 5 eV. The sphere's plasmon needs ε₁ near −3.5 and a small ε₂.", "From 1.58 eV to 2.92 eV, ε₁ is negative for one polarisation and positive for another, and that is the widest of several such stretches. But to count as hyperbolic it has to be larger in size than ε₂ in both, and no such range is 0.05 eV wide. Within that stretch it comes nearest at 2.12 eV, where ε is −1.6 + 20i along a, 8.0 + 24i along b and −2.9 + 17i along c.", "The remaining notes are on the crystal's structure and ground state.", "The crystal lies 9 meV per atom above another structure of this formula, one built by analogy with a form of Zr₂Zn₃Ga₃, in space group Pmmm too but with its atoms arranged differently."]}, "run_times": {"this_property": ["r²SCAN single point with independent-particle optics (8 atoms, 392 k-points, 59 empty bands, k·p interpolation between the k-points): 27 min on 4 vCPUs (AMD EPYC)."]}}